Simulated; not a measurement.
{"formula": "Mo3SCl7", "space_group": "Cm", "property": "magnetic ground state among collinear orders", "method": {"name": "r²SCAN+U+rVV10 (U = 2.7 eV on Mo)", "program": "dft", "known_error": "On oxides and halides with a U in our tests, it told rightly whether a magnet has a net moment or is an antiferromagnet in 158 of 184, missed measured ordered moments by 0.3 μB on average, and gave an order to 10 of 11 that really have none. Its competing phases and elements may have used any of our builds. Put on one zero, their energies agreed within 0.13 meV per atom in nine of ten, but about one magnetic run in fifty ended in another state."}, "notes": ["The moments are spins alone, and a site's is that within a sphere whose radius is about 0.4 of its atom's shortest bond. That holds only a third to three quarters of a 4d or 5d ion's spin.", "A label such as Mo1 counts that element's sites, in the structure's order."], "caution": "Some of these results are doubtful; see the notes after them.", "structure": {"cell": {"a": 12.381, "b": 7.234, "c": 8.518, "beta": 137.02}, "sites": [["Mo", "2a", 0, 0, 0], ["Mo", "4b", 0.2388, 0.2477, -0.0017], ["S", "2a", 0.0416, 0, 0.7588], ["Cl", "2a", 0.4397, 0, 0.2367], ["Cl", "2a", 0.5423, 0, 0.765], ["Cl", "2a", 0.9559, 0, 0.2542], ["Cl", "4b", 0.2024, 0.2441, 0.2476], ["Cl", "4b", 0.2901, 0.2601, 0.7658]], "relaxed_in": "r²SCAN+U+rVV10 (U = 2.7 eV on Mo)", "starting_structure": "a calculated one from the Alexandria database"}, "values": {"magnetic_order": "antiferromagnetic", "kind_of_order_is_decided_in_this_method": true, "net_moment_μB_per_formula_unit": 0.0, "site_moments_μB": {"Mo1": [2.08, -2.08], "Mo2": [2.12, -2.12]}, "list_of_orders": [{"order": "the ground state's order (spins opposed in all of the Mo1–Mo2 pairs at 3.49 Å, all of the Mo2–Mo2 pairs at 3.70 Å and half of the Mo1–Mo2 pairs at 3.72 Å)", "energy_meV_per_magnetic_atom": -26}, {"order": "spins opposed in all of the Mo1–Mo2 pairs at 3.49 Å, none of the Mo2–Mo2 pairs at 3.70 Å and all of the Mo1–Mo2 pairs at 3.72 Å", "energy_meV_per_magnetic_atom": -23}, {"order": "spins opposed in all of the Mo1–Mo2 pairs at 3.49 Å, none of the Mo2–Mo2 pairs at 3.70 Å and none of the Mo1–Mo2 pairs at 3.72 Å", "energy_meV_per_magnetic_atom": -23}, {"order": "parallel spins", "energy_meV_per_magnetic_atom": 0}]}, "ground_state": {"method": "r²SCAN+U+rVV10", "program": "dft", "energy_above_hull_meV_per_atom": 16}, "notes_on_the_results": {"notes": ["By their coarse meshes of k-points, the list's energies can be several meV off.", "The crystal's relaxation moved far from the starting structure.", "Spins are opposed in all of the Mo1–Mo2 pairs at 3.47 Å and in none of the Mo2–Mo2 pairs at 3.58 Å.", "This is the lowest state found from 19 collinear starts. The list's distances and energies, per Mo, are from rougher runs with fewer k-points, on one structure close to the final one. With the two compared states relaxed and with the full k-points, this state lies 15.0 meV per Mo below parallel spins. In rougher runs, whose k-points may differ, another magnetic order lies only 2.9 meV per Mo above the one that is given, and has a gap in r²SCAN+U+rVV10 that is about 0.4 eV narrower. The list leaves out further states, from −21 up.", "In its magnetic order, a distortion strains the crystal by up to 0.4% and shifts atoms by up to 0.02 Å, which is averaged out in the structure that is given.", "A U works against bonds between atoms of Mo or W, and favours moments in their place. In our tests the U stretched the Mo–Mo pairs of four halides 0.6 to 0.7 Å beyond their measured lengths, which r²SCAN alone missed by 0.2 to 0.3. It stretched two other crystals' by 0.2, and left several as they were. In this crystal, atoms of Mo or W have moments, and their polyhedra share edges or faces. Not all such neighbours really bond. But if these do, their moments, their couplings and the gap may be false, and a form with shorter bonds may be more stable.", "The gap in r²SCAN+U+rVV10 may be too narrow, but a U on Mo or W can also open a gap in a crystal that is really a metal."]}}